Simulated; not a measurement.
{"formula": "Mo2C", "space_group": "P-31m", "property": "Bader charges", "method": {"name": "r²SCAN, with Bader's analysis of the density", "program": "our DFT code", "known_error": "In our tests on over 100 crystals, our DFT code's and VASP's mean charges of an element differed by 0.01 e in the median, and by about 0.3 e at most, in perchlorates, where our DFT code's match a calculation with all the electrons."}, "notes": ["Sites are numbered by element in the order of the structure's list, and are given only where an element's atoms differ by 0.05 e or more.", "A Bader charge is not an oxidation state: in a salt it's usually smaller, and in an alloy it also counts how the atoms share the space.", "Our own script averages the atoms' charges, and gives any maximum of the density on a bond between two like atoms of a non-metal or metalloid to those atoms.", "Electrons between the atoms, as in an electride, count as an atom's unless the density has a maximum there."], "structure": {"cell": {"a": 5.216, "c": 4.751}, "sites": [["Mo", "6k", 0.3334, 0, 0.2481], ["C", "1a", 0, 0, 0], ["C", "2d", "1/3", "2/3", 0.5]], "relaxed_in": "r²SCAN", "starting_structure": "a calculated one from the Open Quantum Materials Database"}, "values": {"mean_charges_e": {"Mo": 0.79, "C": -1.59}, "charges_of_unlike_sites_e": {"C1": -1.63, "C2": -1.57}, "mean_basin_volumes_Å3": {"Mo": 14.0, "C": 9.2}}, "ground_state": {"method": "r²SCAN", "program": "our DFT code", "energy_above_hull_meV_per_atom": 19, "magnetic_order": "none"}, "notes_on_the_results": {"notes": ["The remaining notes are on the crystal's structure and ground state.", "The crystal lies 19 meV per atom above another structure of this formula, one from the Materials Project in space group Pbcn."]}, "run_times": {"this_property": ["Our DFT code, r²SCAN single point with Bader charges (9 atoms, 1,100 k-points): 29 s on 4 vCPUs (AMD EPYC)."]}}